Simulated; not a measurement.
{"formula": "MgSi", "space_group": "P2_1/m", "property": "optical response and colour of a metal", "method": {"name": "r²SCAN", "program": "dft", "known_error": "In our tests on 21 metals, its reflectance near 633 nm missed the measured one by 4 percentage points in the median, but by 19 to 28 in copper, TiN and AuAl₂, and in an earlier test by 38 in VN."}, "notes": ["The spectrum is that of independent particles, without local fields or spin–orbit coupling. The free electrons' damping isn't calculated, but taken as 0.1 eV. The transitions between bands are smeared by 0.1 eV, and their lifetimes, which would smooth peaks and dips, are left out.", "A reflectance is a flat surface's at normal incidence, and the colour is that of its mirror reflection in daylight. They and ε are means over polarisations. The film is free-standing and has that mean ε, and the sunlight is AM1.5G. The sphere is far smaller than the wavelength, and a value for a range is a mean over photon energy.", "The lowest plasmon is taken as the first energy at which ε₁ rises through zero with an ε₂ under 2, or under 5 if that zero is sharp. The strongest peak of energy loss can lie far higher. Over 8 eV ε₁ often grazes zero, so the plasmon can be many eV wide, and another zero could have counted. Its energy hasn't been tested against measurement."], "structure": {"cell": {"a": 5.167, "b": 3.609, "c": 12.274, "beta": 97.36}, "sites": [["Mg", "2e", 0.0384, 0.25, 0.2777], ["Mg", "2e", 0.2524, 0.25, 0.9437], ["Mg", "2e", 0.425, 0.25, 0.6111], ["Si", "2e", 0.5209, 0.25, 0.2092], ["Si", "2e", 0.7336, 0.25, 0.8738], ["Si", "2e", 0.8959, 0.25, 0.5389]], "relaxed_in": "r²SCAN", "starting_structure": "a calculated one from the Open Quantum Materials Database"}, "values": {"unscreened_plasma_energy_of_free_electrons_eV": 3.14, "least_unscreened_plasma_energy_over_polarisations_eV": 2.26, "polarisation_of_plasmon_and_onset": "in the direction in which the crystal conducts best", "lowest_plasmon_eV": 14.93, "interband_onset_eV": null, "reflectance_percent": {"450 nm": 58, "550 nm": 52, "633 nm": 50, "650 nm": 50}, "permittivity_at_633_nm": {"ε1": 14, "ε2": 21}, "interband_ε2": {"0.5 eV": 14, "0.75 eV": 13, "1 eV": 17, "1.25 eV": 18, "1.5 eV": 23, "2 eV": 21, "3 eV": 25, "5 eV": 7.4}, "colour_CIELAB": {"L*": 77, "a*": -1, "b*": -5, "C*": 5}, "sunlight_absorbed_by_an_opaque_piece_percent": 48, "daylight_through_a_10_nm_film_percent": 17, "width_of_hyperbolic_range_eV": 0.03, "absorption_of_a_small_sphere_in_water_um2_per_um3": {"400 to 700 nm": 8.2, "700 to 1350 nm": 3.4}, "mean_interband_ε2_from_800_to_2500_nm": 17}, "ground_state": {"method": "r²SCAN", "program": "dft", "energy_above_hull_meV_per_atom": 120, "magnetic_order": "none"}, "notes_on_the_results": {"notes": ["The free electrons' plasma energy is 3.14 eV (3.6 along b, 3.4 nearly perpendicular to the bc plane and 2.3 at 3° from c). The plasmon is given for light polarised in the direction in which the crystal conducts best. That polarisation's ε₁ first rises through zero at 0.71 eV, but with an ε₂ of 7.7 that is too damped to count as a plasmon. The lowest zero that is sharp, or has little loss, is the plasmon at 14.93 eV.", "Up to 8 eV, the mean ε₂ of the transitions between bands has a local peak of 30 at 2.6 eV. For light polarised in the direction in which the crystal conducts best, the ε₂ of the transitions between bands is already over 1 at 0.3 eV, the lowest energy that is looked at, so no onset is given. A clear window, in which it stays under 1 just above the plasmon, is looked for only where the plasmon lies under 5 eV.", "At 633 nm, depending on the polarisation, the reflectance runs from 47 to 52%, a contrast of 4 points by the unrounded values.", "Between 0.5 and 5 eV, a small sphere of it in water absorbs with its most prominent peak at 0.69 eV, where its cross-section for each volume is 5.4 μm² per μm³ and ε is −1.4 + 8.1i for the polarisation that absorbs most. By 5 eV that cross-section has risen further, to 49. The sphere's plasmon needs ε₁ near −3.5 and a small ε₂.", "From 2.82 eV to 3.36 eV, ε₁ is negative for one polarisation and positive for another, and that is the widest of several such stretches. But to count as hyperbolic it has to be larger in size than ε₂ in both, and no such range is 0.05 eV wide. Within that stretch it comes nearest at 3.20 eV, where ε is −6.3 + 19i along c and 4.2 + 29i along b."]}, "run_times": {"this_property": ["r²SCAN single point with independent-particle optics (12 atoms, 252 k-points, 66 empty bands): 4.6 min on 16 vCPUs (AMD EPYC)."]}}